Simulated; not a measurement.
{"formula": "YNi6Pt6", "space_group": "Immm", "property": "relaxed structure and formation energy", "method": {"name": "r²SCAN", "program": "our DFT code", "known_error": "On magnetic metals in our tests, it missed measured formation enthalpies by 0.08 eV per atom and volumes by 2% on average. Its competing phases and elements may have used any of our builds. Put on one zero, their energies agreed within 0.13 meV per atom in nine of ten, but about one magnetic run in fifty ended in another state."}, "notes": ["A learned potential took the relaxation's first steps, and DFT finished it. No distortion of lower symmetry was looked for, except any that an order of spins or orbitals brings, so the crystal may be unstable against one.", "The values with spin–orbit coupling rest on a further run, with no atom moved and the spins started along c. All the others leave it out. In our tests on six compounds, our DFT code and VASP differed by 0.01 eV per atom on average in the coupling's effect on the formation energy.", "The hull is built from a list of measured and predicted phases of these elements, in the same method. Most of those were relaxed by a learned potential and then loosely by DFT, which in a few left the potential's cell as it was.", "In our tests the cohesive energies of 22 transition metals missed by 0.4 eV per atom on average, and a compound carries its elements' errors in proportion.", "The states at the Fermi level are averaged over about 0.1 eV.", "A label such as Ni1 counts that element's sites, in the structure's order.", "The formation energy is relative to hcp Y (ferromagnetic in r²SCAN, unlike the real metal; the moments lower that metal by about 40 meV per Y atom), ferromagnetic fcc Ni and fcc Pt.", "Our list of phases has no other structure of this formula, so none was compared.", "r²SCAN can give a metal moments that are too large, or that the real one lacks, and can choose the wrong order."], "values": {"formation_energy_eV_per_atom": -0.351, "energy_above_hull_meV_per_atom": 46, "cohesive_energy_eV_per_atom": 5.44, "band_gap_eV": 0.0, "states_at_fermi_level_per_eV_per_atom": 0.75, "unenhanced_sommerfeld_coefficient_mJ_per_K2_per_mol_of_atoms": 1.76, "density_g_per_cm3": 14.58, "volume_Å3_per_atom": 14.12, "magnetic_order": "ferromagnetic", "kind_of_order_is_decided_in_this_method": true, "net_moment_μB_per_formula_unit": 6.31, "formation_energy_with_spin_orbit_eV_per_atom": -0.335, "band_gap_with_spin_orbit_eV": 0.0, "states_at_fermi_level_with_spin_orbit_per_eV_per_atom": 0.87, "dimensions_of_bonding": 3, "is_polar": false, "nearest_neighbours_Å": {"Ni–Ni": 2.46, "Ni–Pt": 2.54, "Y–Pt": 2.93}, "neighbours": {"Y": "8 Pt (2 at 2.93, 4 at 2.98 and 2 at 2.99 Å) and 12 Ni (4 at 3.21 and 8 at 3.29 Å)", "Ni1": "4 Ni at 2.47 Å, 6 Pt (2 at 2.63 and 4 at 2.66 Å) and 2 Y at 3.21 Å [distorted icosahedron]", "Ni2": "4 Ni (2 at 2.46 and 2 at 2.47 Å), 6 Pt (2 at 2.54, 2 at 2.60 and 2 at 2.63 Å) and 2 Y at 3.29 Å [icosahedron]", "Pt1": "6 Ni (4 at 2.63 and 2 at 2.66 Å), 7 Pt (1 at 2.70, 2 at 2.76 and 4 at 3.12 Å) and 1 Y at 2.93 Å", "Pt2": "6 Ni (4 at 2.54 and 2 at 2.66 Å), 4 Pt (2 at 2.76 and 2 at 2.93 Å) and 2 Y at 2.98 Å", "Pt3": "6 Ni (4 at 2.60 and 2 at 2.63 Å), 7 Pt (1 at 2.75, 2 at 2.93 and 4 at 3.12 Å) and 1 Y at 2.99 Å"}, "lowest_mixture_of_other_formulas": [{"formula": "Ni3Pt", "space_group": "Pm-3m", "share_of_atoms": 0.462, "formation_energy_eV_per_atom": -0.09, "structure_is_from": "the Materials Project"}, {"formula": "YPt3", "space_group": "Pm-3m", "share_of_atoms": 0.308, "formation_energy_eV_per_atom": -1.057, "structure_is_from": "the Materials Project"}, {"formula": "NiPt", "space_group": "P4/mmm", "share_of_atoms": 0.231, "formation_energy_eV_per_atom": -0.132, "structure_is_from": "the Materials Project"}], "energy_above_that_mixture_meV_per_atom": 46}, "structure": {"cell": {"a": 4.922, "b": 8.551, "c": 8.722}, "sites": [["Y", "2a", 0, 0, 0], ["Ni", "4j", 0.5, 0, 0.2365], ["Ni", "8k", 0.25, 0.25, 0.25], ["Pt", "4g", 0, 0.3424, 0], ["Pt", "4h", 0, 0.3029, 0.5], ["Pt", "4i", 0, 0, 0.3425]], "relaxed_in": "r²SCAN", "before_relaxation": {"source": "a calculated one from the Alexandria database", "space_group": "Immm", "cell": {"a": 4.962, "b": 8.605, "c": 8.762}, "sites": [["Y", "2a", 0, 0, 0], ["Ni", "4j", 0.5, 0, 0.2337], ["Ni", "8k", 0.25, 0.25, 0.25], ["Pt", "4g", 0, 0.3429, 0], ["Pt", "4h", 0, 0.3025, 0.5], ["Pt", "4i", 0, 0, 0.3422]]}}, "run_times": {"relaxation_and_ground_state": ["The learned potential PET-OMat, first guess at the structure, which DFT may not use (13 atoms): 9 s on 4 vCPUs (Intel Xeon).", "Our DFT code, r²SCAN single point, 2 runs (13 atoms): 29 s (45 k-points, spin-polarised) and 35 s (256 k-points, light settings) on 4 vCPUs (Intel Xeon).", "Our DFT code, r²SCAN single point, 15 runs (spin-polarised): from 9 s (13 atoms, 256 k-points, light settings) to 5.3 min (52 atoms, 150 k-points) on 16 vCPUs, summing to 14 min.", "Our DFT code, r²SCAN relaxation, 4 runs (spin-polarised): from 20 s (13 atoms, 256 k-points, 5 steps) to 5.8 min (52 atoms, 150 k-points, 4 steps) on 16 vCPUs, summing to 9.2 min.", "Our DFT code, r²SCAN single point with band energies (13 atoms, 600 k-points, bands at 228 k-points, spin-polarised): 39 s on 16 vCPUs (AMD EPYC).", "Our DFT code, r²SCAN single point with density of states (13 atoms, 144 k-points, 1,152-point k-mesh for the density of states, spin-polarised): 19 s on 16 vCPUs (AMD EPYC).", "Our DFT code, r²SCAN+SOC single point with density of states (13 atoms, 144 k-points, 1,152-point k-mesh for the density of states): 58 s on 16 vCPUs (AMD EPYC).", "Together these used 6.8 vCPU-hours."]}}